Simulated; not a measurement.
{"formula": "La4AuSeS2", "space_group": "P2/m", "property": "electric field gradients and quadrupole couplings", "method": {"name": "r²SCAN+rVV10", "program": "dft", "known_error": "These runs use's own PAW data, which differ from the ground state's."}, "notes": ["The gradients are for atoms at rest. Vzz is the tensor's principal value of largest size. A coupling is the size of eQVzz/h, for the isotope's tabulated quadrupole moment Q (Stone, IAEA, INDC(NDS)-0833, 2021). A site's number counts its element's sites in the structure's order.", "Spin–orbit coupling is left out, which can move the gradients at and beside Au. In our tests it moved some heavy elements' by next to nothing, and Bi's in Bi₂Se₃ by over half."], "caution": "Some of these results are doubtful; see the notes after them.", "structure": {"cell": {"a": 7.398, "b": 4.208, "c": 7.389, "beta": 109.37}, "sites": [["La", "2m", 0.2478, 0, 0.7351], ["La", "2n", 0.2541, 0.5, 0.2608], ["Au", "1a", 0, 0, 0], ["Se", "1e", 0.5, 0.5, 0], ["S", "1f", 0, 0.5, 0.5], ["S", "1g", 0.5, 0, 0.5]], "relaxed_in": "r²SCAN+rVV10", "starting_structure": "a calculated one from the Alexandria database"}, "values": {"sites": {"La1": {"Vzz_1e21_V_per_m2": -3.09, "asymmetry": 0.17, "isotope": "139La", "quadrupole_coupling_size_MHz": 15.4, "highest_NQR_line_MHz": 3.29}, "La2": {"Vzz_1e21_V_per_m2": -1.7, "asymmetry": 0.19, "isotope": "139La", "quadrupole_coupling_size_MHz": 8.49, "highest_NQR_line_MHz": 1.81}, "Au": {"Vzz_1e21_V_per_m2": -15.1, "asymmetry": 0.73, "Vzz_axis": "towards a neighbouring La", "isotope": "197Au", "quadrupole_coupling_size_MHz": 200, "highest_NQR_line_MHz": 109}, "Se": {"Vzz_1e21_V_per_m2": 1.75, "asymmetry": 0.82}, "S1": {"Vzz_1e21_V_per_m2": 0.85, "asymmetry": 0.98, "isotope": "33S", "quadrupole_coupling_size_MHz": 1.42, "highest_NQR_line_MHz": 0.816}, "S2": {"Vzz_1e21_V_per_m2": -0.94, "asymmetry": 0.09, "isotope": "33S", "quadrupole_coupling_size_MHz": 1.57, "highest_NQR_line_MHz": 0.786}}}, "ground_state": {"method": "r²SCAN+rVV10", "program": "dft", "energy_above_hull_meV_per_atom": 52, "magnetic_order": "none"}, "notes_on_the_results": {"notes": ["By Löwdin's projections in the DFT code, Au's d orbitals hold 9.56 electrons, and dxy + dx²−y² − (dxz + dyz)/2 − dz² is −0.01, with z along the axis of Vzz. These counts move charge from anions to cations, so they compare only between sites with like neighbours, and to about 0.03 electron. A positive imbalance makes Vzz more positive, but uneven p orbitals, which aren't counted, often outweigh it.", "The gradient at Au is less sure than the known error says. Those of linear gold(I) were 11 to 38% too small, and those of square-planar gold(III) up to 1.9 mm/s off, most of all where the measured one is near zero.", "At La1, La2, Se, S1 and S2, a coarser mesh of k-points may change the gradient by up to a quarter, or by 0.04 × 10²¹ V/m² where it is small.", "Where the asymmetry is near 1, Vzz's sign and axis say little."]}, "run_times": {"this_property": ["r²SCAN+rVV10 single point with electric field gradients (8 atoms, 1,760 k-points): 78 s on 16 vCPUs (Intel Xeon).", "r²SCAN+rVV10 single point with electric field gradients on a coarser k-mesh as a check (8 atoms, 864 k-points): 1.8 min on 4 vCPUs (Intel Xeon).", "r²SCAN+rVV10 single point (8 atoms, 384 k-points): 17 s on 16 vCPUs (AMD EPYC).", "Together these used 32 vCPU-minutes."]}}